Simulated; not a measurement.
{"property": "core-level binding energies and their shifts (XPS)", "surface": "bare Ta(110)", "species": "What this step leaves on the surface.", "step": "Dissociative adsorption, on bare Ta(110): Hf(NMe₂)₄ dissociates at its bond to NMe₂", "equation": "Hf(NMe₂)₄ → Hf(NMe₂)₃* + NMe₂*", "notation": "A star marks what is bound to the surface. NMe₂ is dimethylamido.", "molecules": ["Hf(NMe₂)₄, tetrakis(dimethylamido)hafnium (TDMAH)"], "structure_from": "r²SCAN+rVV10 in our DFT code relaxed it, after a search with a learned potential. In that functional the step's energy is -3.77 eV, where a negative one is downhill. That doesn't show that the step occurs, and the product may have lower forms.", "series": ["Core levels after a step on several surfaces: Hf(NMe₂)₄ dissociates at its bond to NMe₂, changing the surface", "Core levels after a step on bare Ta(110): M(NMe₂)₄ dissociates at its bond to NMe₂, changing the central atom M", "Core levels after a step on bare Ta(110): HfL₄ dissociates at its bond to L, changing the ligand L"], "slab": "The slab was cut from the bulk crystal, with 4 atomic layers. The lowest 2 are held at the bulk's places. Here its cell has 64 Ta, Hf, 8 C, 4 N and 24 H in all, on 1.23 nm², which makes 0.81 of the added species per nm².", "definition": "A binding energy is the energy that takes one electron out of that atom's core shell, with the other electrons relaxed and the nuclei held, as in the main line of an X-ray photoelectron spectrum (XPS). It counts from the Fermi level. For a shift from a gas, the clean face's work function is added. A shift is this line less the other, so that a positive one is a higher binding energy. Its initial-state part is the change in the depth of the shell's Kohn–Sham level without a hole, and its final-state part is the rest, which is negative where the hole is better screened. Satellites, multiplets and vibrations are left out.", "method": "Plane-wave PAW DFT in VASP 6.6.1, in r²SCAN, RPBE and PBEsol, all on that one structure, with a cutoff of 450 eV, real-space projectors, Gaussian smearing of 0.15 eV, a shifted 3×3 mesh, and the Coulomb kernel cut off across the vacuum. The PAW files are Ta_pv, Hf_sv_GW, C, N_GW and H. Each energy is the difference of two self-consistent total energies, with and without the hole (ΔSCF). The hole is spherical and has no spin, and the rest of the core is frozen. The runs have no spin. The electron goes to the Fermi level. Our own classical correction, for a charge and its mirror image with the calculated dipole, takes out the repulsion of the hole's periodic images. Charges are Bader's, from critic2, and count the hole's own. They're only a rough guide to a shift, since a hole makes its atom's basin swell, and the border between two atoms of one element moves easily. So a species' gain of Bader electrons overstates what the hole draws from the slab, most of all where its atom is bonded to the surface. A bond here is a distance within about 0.4 Å of the sum of two covalent radii.", "scale": "The calculation gives only differences, so each functional is made to match one measured line of each element, which no shift depends on: Hf 4f7/2 at 14.2 eV from the Fermi level in hafnium (as given by the X-Ray Data Booklet); N 1s at 405.52 eV in NH3 gas (as given by Jana and Herbert, 2023); C 1s at 290.84 eV in CH4 gas (as given by Wang and Chong, 2025); Ta 4f7/2 at 21.6 eV from the Fermi level in tantalum (as given by the X-Ray Data Booklet).", "known_errors": "Our lab check was on faces of metals, clean and with atoms or small molecules. r²SCAN missed 19 measured shifts of the substrate's own top atoms by 0.07 eV on average, or 20% of their mean size (RPBE by 0.06 eV and PBEsol by 0.06 eV), and by 0.1 at most, and had the right sign in 15 of the 15 of 0.2 eV or more. It missed 34 binding energies by 0.20 eV on average, or 0.05% (RPBE by 0.26 eV and PBEsol by 0.27 eV), and by 0.7 at most. In a change of those from one species or surface to another it missed by 0.29 eV, or 23% of the changes' mean size. That met our own marks. It had no case like this one, with such a species on this sort of substrate, so these values' errors may be larger. A transition metal's own line in a compound is less sure: r²SCAN missed 6 measured shifts of Ti, Cr, Fe and Co between gases by 0.45 eV on average, or 18% (HSE06 by 0.30 eV). The scale of Hf is set in a metallic crystal, and carries over to other materials less well. On such scales r²SCAN's binding energies of gases were off from measurements by -0.1 to +0.1 eV for Sn, -1.2 to -0.3 eV for Ti, -1.1 to -0.3 eV for Cr, +0.3 to +0.4 eV for Fe and +0.2 to +0.9 eV for Co (at most 0.3%), and no other element was tested. A distance between such a line and another element's has that error too, and shifts between like compounds should be surer. On the molecules by which we chose the PAW files, r²SCAN's shifts differed on average from those of all-electron PySCF, whose whole core relaxes, by 0.04 eV for Hf (2%; 3 molecules; 0.25 eV in the final-state part alone), 0.04 eV for N (1%; 8 molecules; 0.02 eV in the final-state part alone), 0.05 eV for C (1%; 10 molecules; 0.03 eV in the final-state part alone) and 0.19 eV for Ta (6%; 3 molecules; 0.07 eV in the final-state part alone). In tests on Al, Cu or Ru, a line moved by 0.02 eV on average and 0.07 at most with the holes twice as far apart, at the same coverage (6 holes, in PBEsol); by 0.01 eV on average and 0.02 at most with a finer k-mesh (6 holes, in PBEsol); by 0.04 eV on average and 0.14 at most with a cutoff of 600 eV and exact projectors (6 holes, in r²SCAN). At the top of a tall species the holes' distance moved one by 0.11 eV. No thicker slab of a metal was tested. No shift of a surface species from a free molecule was checked against measurements, and such a one also has the error of the face's vacuum level. The lines are for this coverage, and include the field of the species in the other cells. In three PBEsol tests outside metals, a quarter of the coverage moved a line by 0.14 to 0.37 eV, or 14 to 27% of the species' change to the vacuum level. A line also depends on its structure: bonds 0.02 Å shorter moved one molecule's Hf 4f by 0.22 eV.", "substrate": {"about": "Its own lines are of a hole in a supercell of 64 atoms of the bulk crystal, at the slab's calculated lattice. The scales' crystals have lattices of their own, so even a pure metal's line can differ a little from the one that sets its scale.", "binding_energy_eV": {"Ta 4f7/2": {"r²SCAN": 21.57, "RPBE": 21.57, "PBEsol": 21.57}}, "clean_face's_work_function_eV": {"r²SCAN": 4.89, "RPBE": 4.66, "PBEsol": 4.88}, "work_function_with_the_species_in_r²SCAN_eV": 3.07}, "lines": [{"line": "Hf 4f7/2", "atom": "Hf1", "which_is": "Hf in C6H18HfN3, bonded to 3 N, and to Ta of the surface", "atoms_like_it_with_itself": 1, "bond_lengths_ang": {"N": [2.03, 2.15, 2.16], "surface Ta": [2.85]}, "height_over_the_clean_face's_outermost_heavy_atom_ang": 2.6, "binding_energy_eV": {"r²SCAN": 14.88, "RPBE": 14.81, "PBEsol": 14.72}, "shifts": [{"from": "free Hf(NMe2)4's Hf bonded to 4 N", "eV": {"r²SCAN": -0.43, "RPBE": -0.53, "PBEsol": -0.31}, "initial-state_part_in_r²SCAN_eV": 2.27, "final-state_part_in_r²SCAN_eV": -2.7}], "in_r²SCAN": {"bader_charge_without_and_with_the_hole_e": [1.78, 1.29], "species'_gain_of_bader_electrons_with_the_hole": 1.31, "correction_for_the_hole's_images_already_included_eV": 0.0}}, {"line": "N 1s", "atom": "N2", "which_is": "N in C2H6N, bonded to 2 C, and to 2 Ta of the surface", "atoms_like_it_with_itself": 1, "bond_lengths_ang": {"C": [1.47, 1.48], "surface Ta": [2.24, 2.25]}, "height_over_the_clean_face's_outermost_heavy_atom_ang": 1.9, "binding_energy_eV": {"r²SCAN": 398.59, "RPBE": 398.6, "PBEsol": 398.74}, "shifts": [{"from": "free Hf(NMe2)4's N bonded to 2 C and Hf", "eV": {"r²SCAN": 0.52, "RPBE": 0.36, "PBEsol": 0.5}, "initial-state_part_in_r²SCAN_eV": 2.75, "final-state_part_in_r²SCAN_eV": -2.23}], "in_r²SCAN": {"bader_charge_without_and_with_the_hole_e": [-1.3, -1.23], "species'_gain_of_bader_electrons_with_the_hole": 0.55, "correction_for_the_hole's_images_already_included_eV": -0.01}}, {"line": "C 1s", "atom": "C3", "which_is": "C in C2H6N, bonded to 3 H and N", "atoms_like_it_with_itself": 2, "bond_lengths_ang": {"H": [1.1, 1.1, 1.1], "N": [1.48]}, "height_over_the_clean_face's_outermost_heavy_atom_ang": 2.8, "binding_energy_eV": {"r²SCAN": 285.48, "RPBE": 285.42, "PBEsol": 285.39}, "shifts": [{"from": "free Hf(NMe2)4's C bonded to 3 H and N (the mean of 8 such atoms, at 290.92 eV in r²SCAN, which lie from 290.85 to 290.98)", "eV": {"r²SCAN": -0.55, "RPBE": -0.76, "PBEsol": -0.62}, "initial-state_part_in_r²SCAN_eV": 1.93, "final-state_part_in_r²SCAN_eV": -2.48}], "in_r²SCAN": {"bader_charge_without_and_with_the_hole_e": [0.34, -0.79], "species'_gain_of_bader_electrons_with_the_hole": 0.57, "range_of_the_like_atoms'_initial-state_shifts_from_this_one_eV": [0.0, 0.2], "correction_for_the_hole's_images_already_included_eV": -0.01}}, {"line": "N 1s", "atom": "N4", "which_is": "N in C6H18HfN3, bonded to 2 C and Hf, and to Ta of the surface", "atoms_like_it_with_itself": 2, "bond_lengths_ang": {"C": [1.48, 1.48], "Hf": [2.16], "surface Ta": [2.3]}, "height_over_the_clean_face's_outermost_heavy_atom_ang": 2.6, "binding_energy_eV": {"r²SCAN": 398.69, "RPBE": 398.71, "PBEsol": 398.83}, "shifts": [{"from": "free Hf(NMe2)4's N bonded to 2 C and Hf", "eV": {"r²SCAN": 0.62, "RPBE": 0.47, "PBEsol": 0.59}, "initial-state_part_in_r²SCAN_eV": 2.71, "final-state_part_in_r²SCAN_eV": -2.09}], "in_r²SCAN": {"bader_charge_without_and_with_the_hole_e": [-1.32, -1.23], "species'_gain_of_bader_electrons_with_the_hole": 0.68, "correction_for_the_hole's_images_already_included_eV": -0.01}}, {"line": "N 1s", "atom": "N5", "which_is": "N in C6H18HfN3, bonded to 2 C and Hf", "atoms_like_it_with_itself": 1, "bond_lengths_ang": {"C": [1.44, 1.45], "Hf": [2.03]}, "height_over_the_clean_face's_outermost_heavy_atom_ang": 4.0, "doubt": "With a hole in every cell the work function is under 2 eV, so the species probably draws too many electrons. In one such test, putting the holes twice as far apart cut those by 30%, and the line by 0.11 eV. The hole draws much of an electron from the slab, although it lies over 4 Å above the surface. That state may be weak in a spectrum, whose main line would then lie higher.", "binding_energy_eV": {"r²SCAN": 398.22, "RPBE": 398.21, "PBEsol": 398.33}, "shifts": [{"from": "free Hf(NMe2)4's N bonded to 2 C and Hf", "eV": {"r²SCAN": 0.15, "RPBE": -0.03, "PBEsol": 0.08}, "initial-state_part_in_r²SCAN_eV": 1.87, "final-state_part_in_r²SCAN_eV": -1.72}], "in_r²SCAN": {"bader_charge_without_and_with_the_hole_e": [-1.3, -1.2], "species'_gain_of_bader_electrons_with_the_hole": 0.82, "correction_for_the_hole's_images_already_included_eV": -0.07}}, {"line": "C 1s", "atom": "C6", "which_is": "C in C6H18HfN3, bonded to 3 H and N", "atoms_like_it_with_itself": 1, "bond_lengths_ang": {"H": [1.09, 1.1, 1.1], "N": [1.44]}, "height_over_the_clean_face's_outermost_heavy_atom_ang": 4.2, "doubt": "With a hole in every cell the work function is under 2 eV, so the species probably draws too many electrons. In one such test, putting the holes twice as far apart cut those by 30%, and the line by 0.11 eV. The hole draws much of an electron from the slab, although it lies over 4 Å above the surface. That state may be weak in a spectrum, whose main line would then lie higher.", "binding_energy_eV": {"r²SCAN": 285.78, "RPBE": 285.76, "PBEsol": 285.71}, "shifts": [{"from": "free Hf(NMe2)4's C bonded to 3 H and N (the mean of 8 such atoms, at 290.92 eV in r²SCAN, which lie from 290.85 to 290.98)", "eV": {"r²SCAN": -0.24, "RPBE": -0.43, "PBEsol": -0.3}, "initial-state_part_in_r²SCAN_eV": 1.45, "final-state_part_in_r²SCAN_eV": -1.69}], "in_r²SCAN": {"bader_charge_without_and_with_the_hole_e": [0.41, -0.77], "species'_gain_of_bader_electrons_with_the_hole": 0.69, "correction_for_the_hole's_images_already_included_eV": -0.08}}, {"line": "C 1s", "atom": "C7", "which_is": "C in C6H18HfN3, bonded to 3 H and N", "atoms_like_it_with_itself": 5, "bond_lengths_ang": {"H": [1.09, 1.1, 1.1], "N": [1.47]}, "height_over_the_clean_face's_outermost_heavy_atom_ang": 3.2, "binding_energy_eV": {"r²SCAN": 285.69, "RPBE": 285.64, "PBEsol": 285.59}, "shifts": [{"from": "free Hf(NMe2)4's C bonded to 3 H and N (the mean of 8 such atoms, at 290.92 eV in r²SCAN, which lie from 290.85 to 290.98)", "eV": {"r²SCAN": -0.33, "RPBE": -0.54, "PBEsol": -0.42}, "initial-state_part_in_r²SCAN_eV": 1.94, "final-state_part_in_r²SCAN_eV": -2.27}], "in_r²SCAN": {"bader_charge_without_and_with_the_hole_e": [0.25, -0.82], "species'_gain_of_bader_electrons_with_the_hole": 0.61, "range_of_the_like_atoms'_initial-state_shifts_from_this_one_eV": [-0.02, 0.32], "correction_for_the_hole's_images_already_included_eV": -0.02}}, {"line": "Ta 4f7/2", "atom": "Ta8", "which_is": "surface Ta bonded to 10 Ta, and to N of the species", "atoms_like_it_with_itself": 4, "bond_lengths_ang": {"Ta": "2.84 to 3.45", "species N": [2.3]}, "height_over_the_clean_face's_outermost_heavy_atom_ang": 0.3, "binding_energy_eV": {"r²SCAN": 22.16, "RPBE": 22.13, "PBEsol": 22.13}, "shifts": [{"from": "the substrate's own line", "eV": {"r²SCAN": 0.6, "RPBE": 0.56, "PBEsol": 0.57}, "initial-state_part_in_r²SCAN_eV": 0.66, "final-state_part_in_r²SCAN_eV": -0.06}], "in_r²SCAN": {"bader_charge_without_and_with_the_hole_e": [0.27, -0.48], "range_of_the_like_atoms'_initial-state_shifts_from_this_one_eV": [-0.03, 0.17], "correction_for_the_hole's_images_already_included_eV": 0.0}}, {"line": "Ta 4f7/2", "atom": "Ta9", "which_is": "surface Ta bonded to H and 10 Ta", "atoms_like_it_with_itself": 1, "bond_lengths_ang": {"H": [2.29], "Ta": "2.77 to 3.42"}, "height_over_the_clean_face's_outermost_heavy_atom_ang": 0.0, "binding_energy_eV": {"r²SCAN": 21.91, "RPBE": 21.89, "PBEsol": 21.9}, "shifts": [{"from": "the substrate's own line", "eV": {"r²SCAN": 0.35, "RPBE": 0.32, "PBEsol": 0.33}, "initial-state_part_in_r²SCAN_eV": 0.5, "final-state_part_in_r²SCAN_eV": -0.15}], "in_r²SCAN": {"bader_charge_without_and_with_the_hole_e": [-0.09, -0.76], "correction_for_the_hole's_images_already_included_eV": 0.0}}, {"line": "Ta 4f7/2", "atom": "Ta10", "which_is": "surface Ta bonded to 10 Ta, and to Hf of the species", "atoms_like_it_with_itself": 1, "bond_lengths_ang": {"Ta": "2.72 to 3.37", "species Hf": [2.85]}, "height_over_the_clean_face's_outermost_heavy_atom_ang": -0.1, "binding_energy_eV": {"r²SCAN": 21.71, "RPBE": 21.69, "PBEsol": 21.7}, "shifts": [{"from": "the substrate's own line", "eV": {"r²SCAN": 0.14, "RPBE": 0.13, "PBEsol": 0.13}, "initial-state_part_in_r²SCAN_eV": 0.16, "final-state_part_in_r²SCAN_eV": -0.02}], "in_r²SCAN": {"bader_charge_without_and_with_the_hole_e": [-0.35, -1.13], "correction_for_the_hole's_images_already_included_eV": 0.0}}], "agreement_of_the_functionals": {"shifts_whose_sign_they_agree_on": 9, "shifts_whose_sign_they_disagree_on": 0, "other_shifts_within_0.1_eV_of_zero_in_one_or_more": 1, "their_mean_span": "0.14 eV, or 36% of the shifts' mean size"}, "clean_face's_top_atoms'_binding_energies_in_r²SCAN_eV": ["Ta bonded to 10 Ta, 0.0 Å deep: 21.91", "Ta bonded to 14 Ta, 2.2 Å deep: 21.58"], "structure": {"about": "In Å, with z along the outward normal. The atoms with lines are numbered, and the rest of the species and the slab's nearest atoms follow.", "cell_ang": [[11.41, 0.0, 0.0], [-3.803, 10.757, 0.0], [0.0, 0.0, 23.0]], "atoms": ["Hf1 0.00 0.00 0.00", "N2 -4.25 -2.14 -0.73", "C3 -4.45 -1.03 0.23", "N4 1.92 0.98 -0.03", "N5 -1.20 0.78 1.44", "C6 -2.32 1.68 1.62", "C7 1.27 -2.80 0.66", "Ta8 1.98 0.69 -2.31", "Ta9 -4.66 -4.81 -2.60", "Ta10 -0.83 0.55 -2.67", "C -4.34 -3.37 0.08", "H -3.67 -3.33 0.95", "H -5.36 -3.54 0.45", "H -4.00 -4.27 -0.47", "H -4.42 -0.06 -0.26", "H -3.67 -1.04 1.01", "H -5.43 -1.12 0.72", "C -0.66 0.32 2.70", "H -1.37 -0.28 3.28", "H 0.22 -0.33 2.53", "H -0.31 1.15 3.33", "H -2.71 1.99 0.65", "H -2.03 2.58 2.18", "H -3.14 1.19 2.18", "C -1.09 -2.70 0.66", "N 0.12 -2.15 0.02", "H -1.98 -2.18 0.28", "H -1.05 -2.58 1.75", "H -1.20 -3.77 0.43", "H 2.21 -2.46 0.21", "H 1.29 -2.59 1.74", "H 1.23 -3.89 0.52", "C 3.05 0.37 0.70", "C 1.77 2.35 0.51", "H 3.24 -0.65 0.34", "H 3.96 0.95 0.53", "H 2.85 0.35 1.78", "H 0.90 2.86 0.06", "H 1.62 2.32 1.60", "H 2.66 2.95 0.29", "Ta -2.75 -1.98 -2.39", "Ta -5.63 -2.09 -2.50", "Ta 0.11 -2.10 -2.29", "Ta -3.72 0.75 -2.60", "Ta -1.82 -0.73 -4.85", "Ta 1.04 3.36 -2.61", "Ta -5.61 -6.09 -4.86", "Ta -3.71 -3.37 -4.78", "Ta -3.71 -7.42 -2.64", "Ta 0.12 2.00 -4.85", "Ta -7.49 -4.71 -2.59", "Ta 2.93 -2.02 -2.63", "Ta 4.84 0.65 -2.63", "Ta -1.76 -4.69 -2.66", "Ta -1.83 3.29 -2.57", "Ta 2.94 1.98 -4.82", "Ta 1.05 -0.70 -4.79", "Ta -2.77 -6.06 -4.85", "Ta -2.75 1.99 -4.85", "Ta -2.71 5.94 -2.60", "Ta -6.58 -3.39 -4.84", "Ta 3.90 -0.70 -4.83"]}, "run_times": ["the ground state of a slab in VASP, in PBEsol and then RPBE and then r²SCAN (101 atoms): 3,954 s on 16 vCPUs (AMD EPYC).", "a core hole of a slab in VASP, in PBEsol and then RPBE and then r²SCAN, 10 runs (101 atoms): 2,413 to 3,566 s each on 16 vCPUs (AMD EPYC, Intel Xeon)."]}